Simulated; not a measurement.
{"formula": "FeCo3Ga4", "space_group": "P4/mmm", "property": "relaxed structure and formation energy", "method": {"name": "r²SCAN", "program": "dft", "known_error": "On magnetic metals in our tests, it missed measured formation enthalpies by 0.08 eV per atom and volumes by 2% on average. Its competing phases and elements may have used one too. Put on one zero, their energies agreed within 0.13 meV per atom in nine of ten, but about one magnetic run in fifty ended in another state."}, "notes": ["A learned potential took the relaxation's first steps, and DFT finished it. No distortion of lower symmetry was looked for, except any that an order of spins or orbitals brings, so the crystal may be unstable against one.", "The hull is built from a list of measured and predicted phases of these elements, in the same method. Most of those were relaxed by a learned potential and then loosely by DFT, which in a few left the potential's cell as it was.", "In our tests the cohesive energies of 22 transition metals missed by 0.4 eV per atom on average, and a compound carries its elements' errors in proportion.", "The states at the Fermi level are averaged over about 0.1 eV.", "A label such as Co1 counts that element's sites, in the structure's order.", "The formation energy is relative to ferromagnetic bcc Fe, ferromagnetic fcc Co (lower in r²SCAN than its usual form) and α-Ga.", "Our list of phases has no other structure of this formula, so none was compared.", "r²SCAN puts the magnetic metals Cr, Fe and Co too low in energy beside many of their compounds, so one that has been made can seem unstable, most of all where that element is among its competing phases. In our tests, the formation energies of CoSb, Co₂P, Zr₂Co, HfCo₂, FeGe, FeSi and Cr₃Si lay about 0.1 to 0.2 eV per atom above measured ones, but those of Pt's alloys with Cr or Fe (CrPt₃, FePt, FePt₃ and Fe₃Pt) lay about as far below.", "r²SCAN can give a metal moments that are too large, or that the real one lacks, and can choose the wrong order."], "caution": "Some of these results are doubtful; see the notes after them.", "structure": {"cell": {"a": 2.806, "c": 12.143}, "sites": [["Fe", "1a", 0, 0, 0], ["Co", "1b", 0, 0, 0.5], ["Co", "2g", 0, 0, 0.2577], ["Ga", "2h", 0.5, 0.5, 0.1349], ["Ga", "2h", 0.5, 0.5, 0.3783]], "relaxed_in": "r²SCAN", "before_relaxation": {"source": "a calculated one from the Alexandria database", "space_group": "P4/mmm", "cell": {"a": 2.885, "c": 11.5}, "sites": [["Fe", "1a", 0, 0, 0], ["Co", "1b", 0, 0, 0.5], ["Co", "2g", 0, 0, 0.2518], ["Ga", "2h", 0.5, 0.5, 0.1238], ["Ga", "2h", 0.5, 0.5, 0.3746]]}}, "values": {"formation_energy_eV_per_atom": -0.139, "energy_above_hull_meV_per_atom": 81, "cohesive_energy_eV_per_atom": 3.91, "band_gap_eV": 0.0, "states_at_fermi_level_per_eV_per_atom": 0.21, "unenhanced_sommerfeld_coefficient_mJ_per_K2_per_mol_of_atoms": 0.49, "density_g_per_cm3": 8.88, "volume_Å3_per_atom": 11.95, "magnetic_order": "ferrimagnetic", "kind_of_order_is_decided_in_this_method": false, "net_moment_μB_per_formula_unit": 0.05, "dimensions_of_bonding": 3, "is_polar": false, "nearest_neighbours_Å": {"Co–Ga": 2.47, "Fe–Ga": 2.57}, "neighbours": {"Fe": "8 Ga at 2.57 Å and 4 Fe at 2.81 Å", "Co1": "8 Ga at 2.47 Å and 4 Co at 2.81 Å", "Co2": "8 Ga (4 at 2.47 and 4 at 2.48 Å) and 4 Co at 2.81 Å", "Ga1": "4 Co at 2.48 Å, 4 Fe at 2.57 Å and 4 Ga at 2.81 Å", "Ga2": "8 Co at 2.47 Å and 4 Ga at 2.81 Å"}, "shortest_distances_of_other_pairs_Å": {"Fe–Co": 3.13}, "lowest_mixture_of_other_formulas": [{"formula": "CoGa3", "space_group": "P4_2/mnm", "share_of_atoms": 0.5, "formation_energy_eV_per_atom": -0.187, "structure_is_from": "the Materials Project"}, {"formula": "Co2FeGa", "space_group": "Fm-3m", "share_of_atoms": 0.5, "formation_energy_eV_per_atom": -0.252, "structure_is_from": "the Materials Project"}], "energy_above_that_mixture_meV_per_atom": 81}, "notes_on_the_results": {"notes": ["Another order lies about as low in the rougher runs, and the net moment is small, so the kind of order isn't decided.", "The relaxed crystal is itself among the listed phases, one from Alexandria.", "Its electrons could fill whole bands, but these overlap the next by at least 1.15 eV."]}, "run_times": {"relaxation_and_ground_state": ["The learned potential PET-OMat, first guess at the structure, which DFT may not use (8 atoms): 9 s on 4 vCPUs (AMD EPYC).", "r²SCAN single point, 5 runs (spin-polarised): from 84 s (16 atoms, 216 k-points, light settings) to 3.5 min (8 atoms, 324 k-points, light settings) on 4 vCPUs (AMD EPYC), summing to 11 min.", "r²SCAN single point (16 atoms, 216 k-points, spin-polarised, light settings): 94 s on 16 vCPUs (AMD EPYC).", "r²SCAN relaxation, 4 runs (spin-polarised): from 13 s (8 atoms, 392 k-points, 6 steps) to 19 s (16 atoms, 196 k-points, 5 steps) on 16 vCPUs (AMD EPYC), summing to 62 s.", "r²SCAN single point, 10 runs: from 10 s (8 atoms, 324 k-points, light settings) to 44 s (16 atoms, 216 k-points, spin-polarised, light settings) on 4 vCPUs (AMD EPYC), summing to 4.6 min.", "r²SCAN single point, 6 runs (16 atoms, spin-polarised): from 11 s (216 k-points, light settings) to 23 s (432 k-points) on 16 vCPUs (AMD EPYC), summing to 85 s.", "r²SCAN single point, with its SCF unconverged (16 atoms, 216 k-points, spin-polarised, light settings): 5.8 min on 4 vCPUs (AMD EPYC).", "r²SCAN single point with band energies (16 atoms, 432 k-points, bands at 126 k-points, spin-polarised): 34 s on 16 vCPUs (AMD EPYC).", "Together these used 2.7 vCPU-hours."]}}